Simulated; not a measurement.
{"formula": "InTiMoO6", "space_group": "P4_2nm", "property": "relaxed structure and formation energy", "method": {"name": "r²SCAN+U (U = 1.4 eV on Ti and 2.7 eV on Mo)", "program": "dft", "known_error": "On oxides and halides with a U in our tests, it missed measured formation enthalpies by 0.03 eV per atom and volumes by 1% on average. Its competing phases and elements may have used one too. Put on one zero, their energies agreed within 0.13 meV per atom in nine of ten, but about one magnetic run in fifty ended in another state."}, "notes": ["A learned potential took the relaxation's first steps, and DFT finished it. No distortion of lower symmetry was looked for, except any that an order of spins or orbitals brings, so the crystal may be unstable against one.", "The hull is built from a list of measured and predicted phases of these elements, in the same method. Most of those were relaxed by a learned potential and then loosely by DFT, which in a few left the potential's cell as it was.", "The energies of the metals with a U, and of O₂, F₂ and Cl₂, each have a shift that is fitted to measured formation enthalpies.", "A label such as O1 counts that element's sites, in the structure's order.", "The formation energy is relative to tetragonal In, Ti's fitted energy, Mo's fitted energy and O₂'s fitted energy.", "Our list of phases has no other structure of this formula, so none was compared.", "Its gap is called direct or indirect in the zone of the magnetic cell, which is twice as large as the crystal's primitive cell and folds its bands.", "The gap in r²SCAN+U may be too narrow, but a U on Mo or W can also open a gap in a crystal that is really a metal.", "r²SCAN+U can choose the wrong magnetic order, or give one to a crystal that really has none.", "A U can give moments to a compound with one d electron that really has none, as it does the metal SrVO₃, and VO₂, whose ions really pair."], "caution": "Some of these results are doubtful; see the notes after them.", "values": {"formation_energy_eV_per_atom": -2.385, "energy_above_hull_meV_per_atom": 30, "band_gap_eV": 1.83, "gap_is_direct": false, "least_direct_gap_eV": 1.85, "density_g_per_cm3": 5.7, "volume_Å3_per_atom": 11.47, "magnetic_order": "antiferromagnetic", "kind_of_order_is_decided_in_this_method": true, "net_moment_μB_per_formula_unit": 0.0, "dimensions_of_bonding": 3, "is_polar": true, "nearest_neighbours_Å": {"Mo–O": 1.91, "Ti–O": 1.93, "In–O": 2.09}, "neighbours": {"In": "6 O (2 at 2.09, 2 at 2.17 and 2 at 2.19 Å) [InO₆ octahedron, angles 79 to 101°]", "Ti": "6 O (2 at 1.93, 2 at 1.94 and 2 at 2.06 Å) [TiO₆ octahedron, angles 78 to 98°]", "Mo": "6 O (2 at 1.91, 2 at 2.00 and 2 at 2.01 Å) [MoO₆ octahedron, angles 75 to 100°]", "O1": "1 Ti at 1.93 Å, 1 Mo at 2.00 Å and 1 In at 2.09 Å", "O2": "1 Ti at 1.94 Å, 1 Mo at 2.01 Å and 1 In at 2.17 Å", "O3": "1 Mo at 1.91 Å, 1 Ti at 2.06 Å and 1 In at 2.19 Å"}, "shortest_distances_of_other_pairs_Å": {"Ti–Mo": 3.09, "In–Mo": 3.15, "In–Ti": 3.2}, "lowest_mixture_of_other_formulas": [{"formula": "TiO2", "space_group": "I4_1/amd", "share_of_atoms": 0.333, "formation_energy_eV_per_atom": -3.301, "structure_is_from": "the Materials Project"}, {"formula": "In2Mo3O12", "space_group": "P2_1/c", "share_of_atoms": 0.315, "formation_energy_eV_per_atom": -1.947, "structure_is_from": "the Materials Project"}, {"formula": "In2O3", "space_group": "Ia-3", "share_of_atoms": 0.185, "formation_energy_eV_per_atom": -1.94, "structure_is_from": "the Materials Project"}, {"formula": "MoO2", "space_group": "P4_2/mnm", "share_of_atoms": 0.167, "formation_energy_eV_per_atom": -2.052, "structure_is_from": "the Materials Project"}], "energy_above_that_mixture_meV_per_atom": 30}, "structure": {"cell": {"a": 4.676, "c": 9.444}, "sites": [["In", "2a", 0, 0, 0], ["Ti", "2a", 0, 0, 0.339], ["Mo", "2a", 0, 0, 0.6665], ["O", "4c", 0.1833, 0.1833, 0.498], ["O", "4c", 0.2079, 0.2079, 0.8224], ["O", "4c", 0.2119, 0.2119, 0.1785]], "relaxed_in": "r²SCAN+U (U = 1.4 eV on Ti and 2.7 eV on Mo)", "before_relaxation": {"source": "a calculated one from the Alexandria database", "space_group": "P4_2nm", "cell": {"a": 4.744, "c": 9.531}, "sites": [["In", "2a", 0, 0, 0], ["Ti", "2a", 0, 0, 0.339], ["Mo", "2a", 0, 0, 0.6667], ["O", "4c", 0.183, 0.183, 0.4965], ["O", "4c", 0.2086, 0.2086, 0.822], ["O", "4c", 0.2104, 0.2104, 0.1784]]}}, "notes_on_the_results": {"notes": ["Through its 6 O, In shares edges with 1 Ti and 1 Mo, and corners with 4 Ti and 4 Mo. Through its 6 O, Ti shares edges with 1 In and 1 Mo, and corners with 4 In and 4 Mo. Through its 6 O, Mo shares edges with 1 In and 1 Ti, and corners with 4 In and 4 Ti.", "The TiO₂ in the mixture lies 8 meV per atom below its usual form, which is in space group P4_2/mnm (COD 9001681).", "Occupations of the d shells' natural orbitals, out of 1 for each spin, with U = 2.7 eV on Mo and 1.4 eV on Ti: Ti, majority 0.30, 0.28, 0.18 × 2, 0.11 and minority 0.29, 0.28, 0.18, 0.16, 0.11; Mo, majority 0.97, 0.41, 0.37, 0.35, 0.33 and minority 0.38, 0.36, 0.30, 0.28, 0.16.", "The electrons with a U may settle in several states, and this is the lowest that a search found in this cell."]}, "run_times": {"relaxation_and_ground_state": ["The learned potential PET-MAD, first guess at the structure, which DFT may not use (18 atoms): 16 s on 4 vCPUs (AMD EPYC).", "r²SCAN+U single point, 12 runs: from 10 s (18 atoms, 75 k-points, light settings) to 38 s (18 atoms, 200 k-points, spin-polarised) on 4 vCPUs (AMD EPYC), summing to 4.8 min.", "r²SCAN+U single point, 5 runs (spin-polarised): from 18 s (36 atoms, 32 k-points, light settings) to 39 s (36 atoms, 100 k-points) on 16 vCPUs (AMD EPYC), summing to 2.0 min.", "r²SCAN+U search for the lowest filling of the orbitals, 2 runs (spin-polarised, light settings): 24 s (36 atoms, 9 k-points) and 2.5 min (18 atoms, 18 k-points) on 4 vCPUs (AMD EPYC).", "r²SCAN+U relaxation (18 atoms, 100 k-points, spin-polarised, 7 steps): 25 s on 16 vCPUs (AMD EPYC).", "r²SCAN+U single point with band energies, 3 runs (36 atoms, 100 k-points, spin-polarised): from 39 s (bands at 7 k-points) to 68 s (bands at 41 k-points) on 16 vCPUs (AMD EPYC), summing to 2.7 min.", "Together these used 1.9 vCPU-hours."]}}